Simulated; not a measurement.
{"formula": "CuMn3Sn2S8", "space_group": "R3m", "property": "band gap", "method": {"name": "HSE06, without phonons or spin–orbit coupling", "program": "dft", "known_error": "In our tests HSE06 left no gap in two magnets that are measured to have one of about 1 eV or more."}, "notes": ["The calculation keeps the crystal's symmetry, so it could miss a gap that needs orbitals or charges to order, or atoms to pair.", "The remaining notes are on the crystal's structure and ground state.", "Without a U, r²SCAN can turn an insulating sulfide or selenide with moments into a metal, as r²SCAN did GaV₄S₈ in our tests, though most such metals had no gap in HSE06 either.", "r²SCAN can give a metal moments that are too large, or that the real one lacks, and can choose the wrong order."], "caution": "The crystal's structure or ground state is in some doubt; see the notes after the results.", "values": {"band_gap_eV": 0.0}, "structure": {"cell": {"a": 7.301, "c": 18.316}, "sites": [["Cu", "3a", 0, 0, 0], ["Mn", "9b", 0.1535, 0.8465, 0.204], ["Sn", "3a", 0, 0, 0.363], ["Sn", "3a", 0, 0, 0.734], ["S", "3a", 0, 0, 0.1245], ["S", "3a", 0, 0, 0.6009], ["S", "9b", 0.1569, 0.8431, 0.4577], ["S", "9b", 0.1692, 0.8308, 0.9519]], "relaxed_in": "r²SCAN", "starting_structure": "a calculated one from the Alexandria database"}, "ground_state": {"method": "r²SCAN", "program": "dft", "energy_above_hull_meV_per_atom": 57, "band_gap_eV": 0.0, "band_gap_with_spin_orbit_eV": 0.0, "magnetic_order": "antiferromagnetic"}, "notes_on_the_results": {"notes": ["The remaining notes are on the crystal's structure and ground state.", "In its magnetic order, a distortion strains the crystal by up to 0.3% and shifts atoms by up to 0.03 Å, which is averaged out in the structure that is given."]}, "run_times": {"this_property": ["HSE06 single point with band energies, 2 runs (28 atoms, 36 k-points, bands at 13 k-points, spin-polarised): 4.8 to 5.2 min each on 32 vCPUs (AMD EPYC).", "PBEsol+U single point, 2 runs (28 atoms, 4 k-points, spin-polarised): 12 to 14 s each on 4 vCPUs (AMD EPYC).", "PBEsol+U search for the lowest filling of the orbitals (28 atoms, 4 k-points, spin-polarised, light settings): 25 s on 4 vCPUs (AMD EPYC).", "Together these used 5.4 vCPU-hours."]}}